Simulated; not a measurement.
{"series": "CNH*, on the clean faces of conductors", "what_changes": "the face", "about": "These values are gathered from the members' own records, and the series may have further members that aren't given here. A pair of members is compared in the methods that have both. The methods disagree on it if two put it in opposite orders, each by more than any stated margin, and it's otherwise too close to tell if one is within that margin. Signs are counted likewise. A percentage is null where the mean size is within the margin. Agreement between methods doesn't show that they're right.", "quantities": [{"quantity": "the energy of CH4(g) + NH3(g) → CNH* + 3 H2(g), in eV", "methods_and_checks": ["Plane-wave PAW DFT. rev-vdW-DF2 made the structures and vibrations, from starts that learned potentials proposed, and r²SCAN+rVV10, optB88-vdW and RPBE are single points on those structures. optB88-vdW is close kin to rev-vdW-DF2, so their agreement shows little, and RPBE has no dispersion, so it binds large fragments too weakly. A star marks what is adsorbed. Each fragment is alone in its cell on a clean face, where a film that grows is crowded and rough. Energies are electronic, with no zero-point energy unless they say so. Against 9 binding energies of H, O and small molecules on Ru, Rh and Ir, derived from measurements, the mean absolute error was 0.33 eV (29% of the mean size) in rev-vdW-DF2, 0.49 (43%) in r²SCAN+rVV10, 0.33 (29%) in optB88-vdW and 0.29 (25%) in RPBE. In rev-vdW-DF2, all of them were too strong. RPBE's error is mostly that of NH₃ and two alkanes, which it binds too weakly or not at all. In rev-vdW-DF2, 7 differences between them of over 0.2 eV (0.61 on average) were 25% off, and 100% had the right sign. So rev-vdW-DF2 missed our pass mark (0.2 eV and 25%, with differences under 50% off and 85% right in sign). Trends between faces are barely tested. No measured case had a halogen, a precursor or a large ligand, or was on Mo or a compound."], "members": [{"member": "Al₃Sc(111)", "rev-vdW-DF2": 1.92, "r²SCAN+rVV10": 2.07, "optB88-vdW": 1.77, "RPBE": 2.79}, {"member": "Al₃Ta(110)", "rev-vdW-DF2": 2.3, "r²SCAN+rVV10": 2.7, "optB88-vdW": 2.24, "RPBE": 2.98}, {"member": "C49-TiSi₂(021)", "rev-vdW-DF2": 1.66, "r²SCAN+rVV10": 1.97, "optB88-vdW": 1.66, "RPBE": 2.49}, {"member": "C54-TiSi₂(111)", "note": "It moves an atom of the slab by 0.96 Å, so it doesn't simply lie on the face as that was cut.", "rev-vdW-DF2": 2.09, "r²SCAN+rVV10": 2.46, "optB88-vdW": 2.06, "RPBE": 2.96}, {"member": "C54-TiSi₂(131)", "rev-vdW-DF2": 1.23, "r²SCAN+rVV10": 1.51, "optB88-vdW": 1.15, "RPBE": 2.02}, {"member": "Co(0001)", "rev-vdW-DF2": 1.76, "r²SCAN+rVV10": 2.19, "optB88-vdW": 1.74, "RPBE": 2.41}, {"member": "CoAl(110)", "rev-vdW-DF2": 1.35, "r²SCAN+rVV10": 1.42, "optB88-vdW": 1.38, "RPBE": 2.01}, {"member": "CoSi(100)", "rev-vdW-DF2": 1.68, "r²SCAN+rVV10": 1.89, "optB88-vdW": 1.62, "RPBE": 2.12}, {"member": "CoSi₂(110)", "rev-vdW-DF2": 2.0, "r²SCAN+rVV10": 2.26, "optB88-vdW": 1.91, "RPBE": 2.4}, {"member": "CoSi₂(111)", "rev-vdW-DF2": 2.14, "r²SCAN+rVV10": 2.28, "optB88-vdW": 2.12, "RPBE": 2.58}, {"member": "Cu(111)", "rev-vdW-DF2": 2.67, "r²SCAN+rVV10": 2.82, "optB88-vdW": 2.63, "RPBE": 3.2}, {"member": "D0₂₃-ZrAl₃(110)", "rev-vdW-DF2": 1.96, "r²SCAN+rVV10": 2.31, "optB88-vdW": 1.88, "RPBE": 2.78}, {"member": "HfN(100)", "rev-vdW-DF2": 1.84, "r²SCAN+rVV10": 1.86, "optB88-vdW": 1.66, "RPBE": 2.42}, {"member": "HfSi(210)", "rev-vdW-DF2": 1.57, "r²SCAN+rVV10": 1.88, "optB88-vdW": 1.55, "RPBE": 2.42}, {"member": "Ir(111)", "rev-vdW-DF2": 1.47, "r²SCAN+rVV10": 1.61, "optB88-vdW": 1.41, "RPBE": 1.93}, {"member": "IrAl(110)", "rev-vdW-DF2": 1.5, "r²SCAN+rVV10": 1.65, "optB88-vdW": 1.48, "RPBE": 1.91}, {"member": "IrSi(011)", "rev-vdW-DF2": 1.65, "r²SCAN+rVV10": 1.88, "optB88-vdW": 1.64, "RPBE": 2.26}, {"member": "MnP-type RhSi(011)", "rev-vdW-DF2": 2.2, "r²SCAN+rVV10": 2.55, "optB88-vdW": 2.16, "RPBE": 2.83}, {"member": "Mo₃Si(110)", "rev-vdW-DF2": 2.07, "r²SCAN+rVV10": 2.41, "optB88-vdW": 1.99, "RPBE": 2.52}, {"member": "Mo₅Si₃(110)", "rev-vdW-DF2": 1.79, "r²SCAN+rVV10": 2.05, "optB88-vdW": 1.75, "RPBE": 2.43}, {"member": "NbSi₂(10-12)", "rev-vdW-DF2": 1.17, "r²SCAN+rVV10": 1.41, "optB88-vdW": 1.14, "RPBE": 1.95}, {"member": "Ni(111)", "rev-vdW-DF2": 1.59, "r²SCAN+rVV10": 1.95, "optB88-vdW": 1.56, "RPBE": 2.2}, {"member": "NiAl(100)", "rev-vdW-DF2": 0.88, "r²SCAN+rVV10": 1.03, "optB88-vdW": 0.79, "RPBE": 1.64}, {"member": "NiAl(110)", "rev-vdW-DF2": 2.03, "r²SCAN+rVV10": 2.12, "optB88-vdW": 2.0, "RPBE": 2.88}, {"member": "NiSi(010)", "rev-vdW-DF2": 1.75, "r²SCAN+rVV10": 1.85, "optB88-vdW": 1.71, "RPBE": 2.39}, {"member": "NiSi(111)", "rev-vdW-DF2": 1.71, "r²SCAN+rVV10": 1.8, "optB88-vdW": 1.69, "RPBE": 2.43}, {"member": "NiSi₂(111)", "rev-vdW-DF2": 2.61, "r²SCAN+rVV10": 2.96, "optB88-vdW": 2.53, "RPBE": 3.21}, {"member": "Ni₂Al₃(10-11)", "rev-vdW-DF2": 1.41, "r²SCAN+rVV10": 1.52, "optB88-vdW": 1.29, "RPBE": 2.09}, {"member": "Pt(111)", "rev-vdW-DF2": 1.62, "r²SCAN+rVV10": 1.76, "optB88-vdW": 1.62, "RPBE": 2.22}, {"member": "PtSi(011)", "rev-vdW-DF2": 2.71, "r²SCAN+rVV10": 2.91, "optB88-vdW": 2.64, "RPBE": 3.07}, {"member": "Rh(111)", "rev-vdW-DF2": 1.48, "r²SCAN+rVV10": 1.65, "optB88-vdW": 1.48, "RPBE": 2.09}, {"member": "RhAl(110)", "rev-vdW-DF2": 1.85, "r²SCAN+rVV10": 2.05, "optB88-vdW": 1.82, "RPBE": 2.29}, {"member": "Ru(0001)", "rev-vdW-DF2": 1.27, "r²SCAN+rVV10": 1.4, "optB88-vdW": 1.3, "RPBE": 1.98}, {"member": "Ru(10-11)", "rev-vdW-DF2": 0.71, "r²SCAN+rVV10": 0.81, "optB88-vdW": 0.8, "RPBE": 1.54}, {"member": "Ru(10-15)", "rev-vdW-DF2": 0.3, "r²SCAN+rVV10": 0.43, "optB88-vdW": 0.39, "RPBE": 1.17}, {"member": "RuAl(100)", "rev-vdW-DF2": 2.01, "r²SCAN+rVV10": 2.48, "optB88-vdW": 1.92, "RPBE": 2.62}, {"member": "RuAl(110)", "rev-vdW-DF2": 1.28, "r²SCAN+rVV10": 1.41, "optB88-vdW": 1.31, "RPBE": 1.91}, {"member": "ScSi(010)", "rev-vdW-DF2": 1.42, "r²SCAN+rVV10": 1.66, "optB88-vdW": 1.29, "RPBE": 2.08}, {"member": "TaSi₂(10-12)", "rev-vdW-DF2": 1.25, "r²SCAN+rVV10": 1.48, "optB88-vdW": 1.21, "RPBE": 2.05}, {"member": "TiN(100)", "rev-vdW-DF2": 2.77, "r²SCAN+rVV10": 2.98, "optB88-vdW": 2.72, "RPBE": 3.47}, {"member": "TiSi(210)", "rev-vdW-DF2": 1.71, "r²SCAN+rVV10": 2.07, "optB88-vdW": 1.71, "RPBE": 2.57}, {"member": "Ti₅Si₃(0001)", "note": "It has no spin in r²SCAN+rVV10, which would make the slab a stronger magnet. Its energy includes rev-vdW-DF2's change with spin less the clean slab's, of -0.02 eV. It had the program's warning on its electronic state: unconfirmed state. It has an atom of C sunk below the slab's outer ones, and lies 0.29 eV in rev-vdW-DF2 under its lowest pose without that. Sites under a face weren't sought, so another face's or fragment's may have been missed.", "rev-vdW-DF2": -0.16, "r²SCAN+rVV10": 0.05, "optB88-vdW": -0.08, "RPBE": 1.19}, {"member": "W(110)", "rev-vdW-DF2": 0.37, "r²SCAN+rVV10": 0.32, "optB88-vdW": 0.44, "RPBE": 1.13}, {"member": "ZrSi₂(021)", "rev-vdW-DF2": 1.77, "r²SCAN+rVV10": 2.04, "optB88-vdW": 1.73, "RPBE": 2.6}, {"member": "hexagonal MoSi₂(10-11)", "rev-vdW-DF2": 1.48, "r²SCAN+rVV10": 1.63, "optB88-vdW": 1.47, "RPBE": 2.37}, {"member": "tetragonal MoSi₂(110)", "rev-vdW-DF2": 1.59, "r²SCAN+rVV10": 1.83, "optB88-vdW": 1.56, "RPBE": 2.27}, {"member": "tetragonal MoSi₂(112)", "rev-vdW-DF2": 1.92, "r²SCAN+rVV10": 2.14, "optB88-vdW": 1.88, "RPBE": 2.66}, {"member": "tetragonal WSi₂(112)", "note": "It moves distant atoms of the slab by up to 0.55 Å, so its energy may include a change of the face itself.", "rev-vdW-DF2": 1.9, "r²SCAN+rVV10": 2.08, "optB88-vdW": 1.88, "RPBE": 2.66}, {"member": "β-Mo₂N(001)", "note": "It had the program's warning on its electronic state: density in vacuum.", "rev-vdW-DF2": 0.85, "r²SCAN+rVV10": 1.09, "optB88-vdW": 0.9, "RPBE": 1.72}, {"member": "γ-TiAl(110)", "rev-vdW-DF2": 1.15, "r²SCAN+rVV10": 1.39, "optB88-vdW": 1.09, "RPBE": 1.95}, {"member": "ε-TaN(10-11)", "rev-vdW-DF2": 0.58, "r²SCAN+rVV10": 0.68, "optB88-vdW": 0.54, "RPBE": 1.43}, {"member": "η₂-CuAl(001)", "rev-vdW-DF2": 2.25, "r²SCAN+rVV10": 2.61, "optB88-vdW": 2.13, "RPBE": 2.96}, {"member": "θ-CuAl₂(001)", "rev-vdW-DF2": 1.88, "r²SCAN+rVV10": 2.21, "optB88-vdW": 1.75, "RPBE": 2.51}, {"member": "θ-CuAl₂(101)", "rev-vdW-DF2": 2.15, "r²SCAN+rVV10": 2.46, "optB88-vdW": 2.05, "RPBE": 2.93}], "agreement": {"margin": 0.05, "all methods but RPBE": {"on_each_member's_sign": {"agree": 53, "disagree": 0, "too_close_to_tell": 1}, "on_each_pair's_order": {"agree": 1258, "disagree": 42, "too_close_to_tell": 131}}, "all methods": {"on_each_member's_sign": {"agree": 53, "disagree": 1}, "on_each_pair's_order": {"agree": 1176, "disagree": 108, "too_close_to_tell": 147}}, "r²SCAN+rVV10 against rev-vdW-DF2": {"on_each_member's_sign": {"agree": 53, "disagree": 0, "too_close_to_tell": 1}, "on_each_pair's_order": {"agree": 1283, "disagree": 25, "too_close_to_tell": 123}, "mean_difference": 0.221, "mean_absolute_difference_as_percent_of_the_mean_size": 13.6, "mean_absolute_difference_in_changes_between_members_as_percent_of_their_mean_size": 19.2}, "optB88-vdW against rev-vdW-DF2": {"on_each_member's_sign": {"agree": 54, "disagree": 0}, "on_each_pair's_order": {"agree": 1320, "disagree": 4, "too_close_to_tell": 107}, "mean_difference": -0.038, "mean_absolute_difference_as_percent_of_the_mean_size": 3.4, "mean_absolute_difference_in_changes_between_members_as_percent_of_their_mean_size": 9.8}, "RPBE against rev-vdW-DF2": {"on_each_member's_sign": {"agree": 53, "disagree": 1}, "on_each_pair's_order": {"agree": 1234, "disagree": 60, "too_close_to_tell": 137}, "mean_difference": 0.696, "mean_absolute_difference_as_percent_of_the_mean_size": 42.5, "mean_absolute_difference_in_changes_between_members_as_percent_of_their_mean_size": 28.2}}}]}